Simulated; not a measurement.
{"material": "amorphous SiO₂/largely crystalline HfO₂ with an oxide layer of In, at 10.9×10¹⁴ cations/cm²", "family": "thinner and thicker dipole layers between amorphous silica and largely crystalline hafnia", "design": {"dopant": "In", "codopant": null, "share": 50, "cations": 12}, "added_cations_1e14_per_cm2": {"In": 10.88}, "method": "Learned potentials made this structure. NEP89 quenched the two films, and PET-MAD relaxed them, and then, with every mass set to 25 u, melted the middle of the stack at 5000 K, held it at 3200 K for 4.5 ps, cooled it to 1400 K in 9 ps and then to 100 K, and relaxed it. r²SCAN at 500 eV (PAW, Γ point, dipole correction) then relaxed it for up to 12 steps, towards 0.12 eV/Å. Atoms tagged 0 stayed where the potentials put them, and those tagged 2 moved as one body. The undoped stacks' and crystalline oxides' values were calculated beforehand in the DFT code, with the same PAW files. A threshold shift is the vacuum step of a blank, which is the same stack with a layer of HfO₂, less this stack's. The blank's layer has as many cations as this one. What HSE06 adds to the blank is taken from a blank with eight. No cell was tested for whether bonds still join the silica to the hafnia.", "check_against_measurements": "At this dose the method failed its check. With La, Al and Y, mean shifts from the blank were 0.37 V off, where predicting no shift gives 0.29, though the three came out in the measured order. From the stack with no layer, which wasn't the check's zero, they were 0.20 V off. The measured values were interpolated or scaled from other doses, and the other elements and quantities are unchecked at this one. No measured shift was compared for In.", "limits": "There is no silicon channel, gate metal or fixed charge, and the layer was put at the interface by hand. The potentials have no explicit long-range electrostatics. PET-MAD's energies favour large dipoles more than r²SCAN's do, so it probably exaggerates differences between layers. The slab's free faces can set its gap. The melt's height is fixed by an assumed volume for each oxide, which the added thickness mostly repeats.", "note": "This is one small glass. Its step scatters from glass to glass by 0.6 to 1.2 V, depending on the layer, so only the mean of many is a prediction. A state's shares are as the DFT code divides it among the atoms, and another division would give other shares.", "zero_of_the_shifts": "The blank only adds HfO₂ to HfO₂, which should shift nothing, yet its vacuum step lies 0.41 ± 0.05 V from that of the stack with no layer, for an unknown cause. So the zero of these shifts is unsure by about that much, and those from the blank were mostly more negative than the measured ones. This layer's mean shift is negative from the blank and positive from the stack with no layer, so the calculation doesn't show which way it moves a threshold.", "threshold_shift_of_all_cells_V": {"mean": -0.212, "standard_error": 0.07, "cells": 126, "mean_from_the_stack_with_no_layer": 0.197}, "r2SCAN": {"vacuum_step_hafnia_less_silica_eV": -1.074, "slab_gap_eV": 2.483, "highest_filled_state_shares": {"Si": 0.0, "O": 0.96, "Hf": 0.04, "In": 0.0}, "lowest_empty_state_shares": {"Si": 0.02, "O": 0.56, "Hf": 0.03, "In": 0.39}, "threshold_shift_V": -0.613, "largest_force_left_eV_per_angstrom": 0.101, "dopants": {"In": {"effective_coordination_number": 4.77, "oxygen_bond_angstrom": 2.139, "share_of_its_oxygens_on_Si": 0.32, "share_of_its_oxygens_on_Hf": 0.62}}, "Si_O_Si_bridges": 42, "oxygens_on_one_Si": 12, "O_O_bonds": 0}, "structure_from_the_learned_potentials": {"cell_angstrom": [10.5, 10.5, 30.0], "elements": "Si O Si O O O O O O Si O O O O Si Si O Si O Si O O O O Si O Si Si O O Si O O Si Si Si O O O Si O Si O O O Si Si Si Si O O O O O O O O O O O Si Si O O Si O O Si O O O O Hf O O O O O O O O O O O Hf Hf Hf O Hf O O O O O Hf Hf O O Hf O Hf O O O Hf O O O O Hf Hf O O Hf O O O O Hf Hf O O Hf Hf O O Hf O O Hf O O O Hf Hf O O O Hf O Hf O Hf O O O O O In O O O In In In O O In O O In O O O O In In In In O O In O In", "tags": "111010101100101011100001100001100000100110101101111001101110001000011100111121222112111212221112212122221211222122212111211211122111122112212222111111111111111111111111111111", "positions_angstrom": [[1.071, 10.202, 15.436], [10.385, 1.287, 10.479], [8.988, 10.407, 13.91], [9.895, 1.526, 6.196], [4.818, 1.012, 14.616], [2.95, 8.216, 5.473], [6.809, 7.722, 16.1], [3.954, 6.67, 8.898], [7.585, 5.054, 17.157], [10.077, 1.986, 11.935], [7.539, 0.433, 5.427], [5.524, 9.154, 5.398], [1.069, 8.606, 15.163], [8.316, 4.594, 7.839], [6.633, 9.051, 10.872], [4.426, 3.384, 8.721], [6.773, 2.84, 12.832], [7.238, 4.577, 9.043], [2.123, 2.365, 10.369], [0.412, 2.685, 6.738], [1.203, 8.597, 7.385], [1.874, 0.763, 8.363], [1.94, 2.366, 6.322], [7.73, 5.939, 9.859], [8.16, 6.398, 11.378], [10.326, 4.081, 6.173], [7.068, 9.426, 5.868], [8.041, 10.284, 8.468], [0.317, 2.795, 8.367], [5.523, 8.399, 9.914], [3.227, 3.012, 11.352], [9.375, 7.399, 7.419], [2.1, 6.208, 6.968], [9.219, 7.242, 5.801], [4.06, 9.236, 6.128], [2.875, 1.327, 7.173], [2.752, 4.46, 11.825], [3.12, 4.274, 8.393], [8.546, 5.795, 5.476], [7.601, 3.697, 11.805], [5.842, 9.897, 11.948], [1.636, 7.568, 6.195], [7.548, 7.877, 11.564], [5.764, 4.244, 8.368], [7.29, 3.465, 10.232], [3.343, 1.638, 14.232], [8.265, 1.59, 6.304], [4.142, 8.233, 9.131], [1.52, 7.683, 10.384], [4.513, 3.059, 10.334], [7.62, 10.027, 9.992], [0.289, 7.352, 5.268], [3.415, 0.221, 6.129], [9.686, 6.285, 12.017], [2.785, 8.642, 9.942], [9.588, 9.929, 8.132], [7.397, 5.257, 12.319], [3.588, 2.047, 12.665], [9.241, 3.426, 11.803], [7.849, 1.303, 7.883], [10.303, 8.498, 8.182], [2.657, 5.803, 8.442], [1.609, 6.19, 9.644], [7.112, 9.356, 7.5], [8.732, 4.411, 6.295], [4.313, 8.902, 7.679], [8.168, 8.371, 5.267], [1.032, 1.744, 9.39], [0.814, 2.54, 12.781], [0.112, 8.228, 9.747], [4.19, 2.051, 7.819], [7.878, 3.098, 5.802], [0.257, 7.463, 13.585], [2.174, 0.52, 14.549], [0.801, 6.052, 21.165], [7.664, 5.944, 20.979], [0.723, 4.297, 24.732], [5.776, 8.739, 18.86], [4.224, 4.298, 24.732], [0.724, 9.547, 24.733], [9.476, 1.888, 22.723], [5.795, 6.096, 18.978], [4.137, 3.274, 20.805], [7.724, 9.546, 24.732], [4.26, 10.043, 19.32], [4.104, 4.709, 19.344], [5.94, 7.418, 20.521], [4.226, 9.546, 24.732], [2.465, 7.343, 20.616], [5.975, 9.863, 22.913], [5.973, 1.89, 22.723], [9.476, 9.863, 22.912], [2.431, 0.771, 19.175], [0.6, 8.499, 20.56], [0.52, 4.182, 18.506], [2.474, 8.396, 24.303], [4.221, 7.106, 24.67], [1.286, 10.491, 17.009], [9.475, 3.146, 24.305], [9.558, 0.594, 19.032], [4.225, 5.731, 23.202], [7.727, 4.297, 24.733], [7.727, 7.104, 24.673], [4.226, 1.856, 24.679], [9.59, 7.066, 20.61], [2.474, 4.615, 22.914], [4.199, 8.525, 20.812], [9.096, 3.186, 18.713], [9.475, 4.61, 22.91], [5.975, 3.146, 24.306], [9.475, 8.395, 24.304], [7.747, 0.747, 21.085], [0.725, 7.104, 24.676], [4.226, 0.484, 23.207], [2.469, 7.142, 22.719], [4.232, 5.991, 21.046], [0.725, 1.856, 24.678], [5.687, 5.171, 15.155], [7.703, 4.714, 19.236], [0.81, 9.964, 19.198], [2.476, 1.894, 22.724], [4.206, 0.746, 21.047], [9.4, 2.052, 20.586], [2.475, 3.148, 24.307], [3.028, 2.854, 15.314], [2.533, 8.719, 18.866], [2.378, 2.168, 20.643], [5.976, 4.614, 22.914], [5.976, 7.139, 22.721], [5.95, 2.183, 20.619], [4.22, 4.645, 17.216], [0.709, 0.715, 21.038], [7.723, 3.271, 20.791], [7.726, 0.481, 23.205], [0.724, 5.733, 23.203], [0.524, 2.613, 17.166], [7.936, 8.31, 20.339], [7.725, 1.854, 24.675], [0.726, 0.483, 23.206], [7.944, 10.125, 17.197], [7.727, 5.73, 23.203], [9.478, 7.139, 22.721], [5.975, 8.396, 24.302], [2.476, 9.867, 22.915], [5.954, 0.841, 19.149], [2.529, 6.057, 19.077], [1.451, 7.652, 11.981], [10.015, 0.328, 15.179], [0.803, 4.614, 12.418], [9.054, 1.025, 12.736], [7.463, 10.452, 14.452], [5.925, 3.543, 18.971], [2.682, 5.027, 15.611], [8.756, 8.235, 16.646], [2.55, 1.762, 17.215], [1.07, 5.384, 16.964], [9.286, 6.91, 15.052], [6.03, 3.695, 16.672], [9.562, 9.051, 13.328], [10.345, 8.344, 17.978], [7.536, 5.92, 15.054], [9.583, 5.68, 19.128], [3.354, 7.016, 16.167], [7.21, 2.07, 16.361], [1.271, 5.699, 14.116], [6.087, 0.272, 16.297], [9.152, 1.619, 17.11], [7.583, 10.024, 19.308], [5.243, 6.677, 16.934], [4.23, 0.347, 17.267], [0.61, 3.236, 20.443], [1.682, 7.386, 17.348], [2.534, 3.341, 18.781], [6.197, 0.971, 13.049]]}, "structure_after_r2SCAN": {"cell_angstrom": [10.5, 10.5, 30.0], "elements": "Si O Si O O O O O O Si O O O O Si Si O Si O Si O O O O Si O Si Si O O Si O O Si Si Si O O O Si O Si O O O Si Si Si Si O O O O O O O O O O O Si Si O O Si O O Si O O O O Hf O O O O O O O O O O O Hf Hf Hf O Hf O O O O O Hf Hf O O Hf O Hf O O O Hf O O O O Hf Hf O O Hf O O O O Hf Hf O O Hf Hf O O Hf O O Hf O O O Hf Hf O O O Hf O Hf O Hf O O O O O In O O O In In In O O In O O In O O O O In In In In O O In O In", "tags": "111010101100101011100001100001100000100110101101111001101110001000011100111121222112111212221112212122221211222122212111211211122111122112212222111111111111111111111111111111", "positions_angstrom": [[0.948, 10.1, 15.257], [10.384, 1.243, 10.436], [8.9, 10.308, 13.715], [9.895, 1.526, 6.196], [4.716, 0.884, 14.48], [2.95, 8.216, 5.473], [6.655, 7.628, 15.848], [3.954, 6.67, 8.898], [7.429, 4.929, 16.851], [10.044, 1.93, 11.886], [7.539, 0.433, 5.427], [5.524, 9.154, 5.398], [0.936, 8.496, 15.044], [8.316, 4.594, 7.839], [6.601, 9.051, 10.839], [4.426, 3.384, 8.721], [6.759, 2.839, 12.798], [7.226, 4.579, 9.022], [2.085, 2.435, 10.322], [0.412, 2.685, 6.738], [1.203, 8.597, 7.385], [1.874, 0.763, 8.363], [1.94, 2.366, 6.322], [7.636, 5.961, 9.821], [8.114, 6.411, 11.315], [10.326, 4.081, 6.173], [7.068, 9.426, 5.868], [8.041, 10.284, 8.468], [0.317, 2.795, 8.367], [5.524, 8.379, 9.873], [3.231, 2.978, 11.317], [9.375, 7.399, 7.419], [2.1, 6.208, 6.968], [9.219, 7.242, 5.801], [4.06, 9.236, 6.128], [2.875, 1.327, 7.173], [2.784, 4.403, 11.872], [3.12, 4.274, 8.393], [8.546, 5.795, 5.476], [7.601, 3.689, 11.777], [5.755, 9.937, 11.836], [1.636, 7.568, 6.195], [7.476, 7.866, 11.562], [5.764, 4.244, 8.368], [7.308, 3.467, 10.205], [3.239, 1.487, 14.076], [8.265, 1.59, 6.304], [4.134, 8.231, 9.122], [1.518, 7.669, 10.365], [4.523, 3.031, 10.317], [7.63, 10.006, 9.988], [0.289, 7.352, 5.268], [3.415, 0.221, 6.129], [9.661, 6.266, 11.837], [2.772, 8.638, 9.918], [9.588, 9.929, 8.132], [7.404, 5.253, 12.298], [3.558, 1.905, 12.527], [9.238, 3.4, 11.768], [7.849, 1.303, 7.883], [10.303, 8.498, 8.182], [2.657, 5.803, 8.442], [1.604, 6.167, 9.642], [7.112, 9.356, 7.5], [8.732, 4.411, 6.295], [4.313, 8.902, 7.679], [8.168, 8.371, 5.267], [1.023, 1.736, 9.371], [0.77, 2.462, 12.752], [0.108, 8.215, 9.74], [4.19, 2.051, 7.819], [7.878, 3.098, 5.802], [0.165, 7.369, 13.454], [2.074, 0.355, 14.345], [0.641, 5.94, 20.852], [7.494, 5.843, 20.684], [0.557, 4.199, 24.439], [5.617, 8.65, 18.594], [4.059, 4.199, 24.439], [0.558, 9.448, 24.44], [9.31, 1.79, 22.43], [5.644, 6.003, 18.672], [3.968, 3.183, 20.521], [7.559, 9.447, 24.439], [4.083, 9.944, 19.062], [3.944, 4.618, 19.062], [5.78, 7.31, 20.238], [4.06, 9.448, 24.439], [2.299, 7.257, 20.339], [5.81, 9.765, 22.62], [5.807, 1.792, 22.43], [9.31, 9.765, 22.619], [2.266, 0.7, 18.934], [0.44, 8.402, 20.306], [0.329, 4.096, 18.224], [2.308, 8.297, 24.01], [4.056, 7.008, 24.377], [1.13, 10.416, 16.817], [9.31, 3.048, 24.012], [9.399, 0.516, 18.758], [4.059, 5.633, 22.909], [7.561, 4.198, 24.44], [7.561, 7.006, 24.38], [4.06, 1.758, 24.386], [9.437, 6.965, 20.317], [2.309, 4.517, 22.621], [4.04, 8.426, 20.54], [8.911, 3.087, 18.422], [9.31, 4.512, 22.617], [5.809, 3.048, 24.013], [9.31, 8.297, 24.011], [7.578, 0.652, 20.798], [0.559, 7.006, 24.384], [4.06, 0.386, 22.914], [2.303, 7.043, 22.426], [4.09, 5.889, 20.755], [0.56, 1.757, 24.385], [5.506, 5.088, 14.878], [7.526, 4.617, 18.938], [0.634, 9.886, 18.961], [2.311, 1.795, 22.431], [4.06, 0.655, 20.763], [9.222, 1.972, 20.311], [2.309, 3.05, 24.014], [2.896, 2.718, 15.113], [2.359, 8.648, 18.612], [2.2, 2.102, 20.379], [5.81, 4.515, 22.621], [5.81, 7.041, 22.428], [5.776, 2.089, 20.326], [4.059, 4.524, 16.942], [0.54, 0.626, 20.764], [7.55, 3.178, 20.502], [7.56, 0.383, 22.912], [0.559, 5.635, 22.91], [0.353, 2.533, 16.887], [7.777, 8.203, 20.056], [7.559, 1.756, 24.382], [0.561, 0.385, 22.913], [7.798, 10.018, 16.956], [7.561, 5.632, 22.91], [9.312, 7.04, 22.428], [5.809, 8.298, 24.01], [2.31, 9.769, 22.622], [5.799, 0.748, 18.849], [2.416, 6.005, 18.782], [1.468, 7.611, 11.953], [9.912, 0.24, 14.983], [0.78, 4.536, 12.251], [8.95, 0.983, 12.596], [7.385, 10.297, 14.254], [5.752, 3.442, 18.683], [2.553, 4.917, 15.393], [8.586, 8.125, 16.427], [2.378, 1.692, 16.991], [0.916, 5.3, 16.72], [9.12, 6.841, 14.812], [5.863, 3.584, 16.362], [9.559, 9.007, 13.107], [10.16, 8.24, 17.766], [7.363, 5.837, 14.778], [9.397, 5.586, 18.826], [3.193, 6.928, 15.909], [7.033, 1.944, 16.083], [1.127, 5.594, 13.965], [5.92, 0.134, 16.161], [8.985, 1.53, 16.837], [7.432, 9.93, 19.052], [5.075, 6.586, 16.643], [4.027, 0.226, 17.035], [0.424, 3.144, 20.162], [1.522, 7.307, 17.094], [2.35, 3.281, 18.519], [6.148, 0.972, 12.978]]}, "run_times": ["melt and quench of 2 cells with the learned potential PET-MAD, 64 runs (174 atoms): 3,226 to 5,689 s each on 4 vCPUs (AMD EPYC, Intel Xeon).", "r²SCAN relaxation, 127 runs (174 atoms): 132 to 1,174 s each on 16 vCPUs (AMD EPYC, Intel Xeon).", "HSE06 single point, 4 runs (174 atoms): 539 to 1,012 s each on 16 vCPUs (AMD EPYC, Intel Xeon)."]}